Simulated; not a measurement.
{"formula": "CdSiAs2", "space_group": "I-42d", "property": "core-level binding energy in X-ray photoemission", "of": {"line": "Si 2p3/2"}, "method": {"name": "HSE06 without the valence electrons' spin–orbit coupling, with a core electron taken out of one atom in a supercell of 64 atoms, and the valence electrons relaxed (ΔSCF)", "program": "dft", "known_error": "In our tests without moments, this calculation in HSE06 missed 25 measured lines of B to Ti by 0.45 eV on average, mostly on the low side."}, "notes": ["The hole leaves the supercell charged. The DFT code adds 0.16 eV for its periodic images, with the electrons' permittivity of 11.3 to 11.4 that it gives in r²SCAN.", "Counted from the valence band's top, an energy tells as much of that top as of the atom's charge, and a spectrum that is counted from the Fermi level would lie higher.", "The energies are the calculation's own, with no measured line to set their scale. In the supercell, the DFT code's search for a lower state of the electrons was off. Satellites, vibrations and surfaces are left out."], "values": {"binding_energy_from_the_valence_band_top_eV": 99.87, "counted_from": "the valence band's top"}, "structure": {"cell": {"a": 5.918, "c": 10.937}, "sites": [["Cd", "4a", 0, 0, 0], ["Si", "4b", 0, 0, 0.5], ["As", "8d", 0.2905, 0.25, 0.125]], "relaxed_in": "r²SCAN", "starting_structure": "a calculated one from the Materials Project"}, "ground_state": {"method": "r²SCAN", "program": "dft", "energy_above_hull_meV_per_atom": 0, "magnetic_order": "none"}, "notes_on_the_results": {"notes": ["The same calculation in plain r²SCAN gives 101.72 eV. Part of that difference is the core's own, and alike in all of the element's crystals.", "The remaining notes are on the crystal's structure and ground state.", "At its size, the gap in r²SCAN is typically 20 to 40% too narrow, by our tests, and can be under half the real one."]}, "run_times": {"this_property": ["HSE06 single point (8 atoms, 72 k-points): 30 s on 16 vCPUs (AMD EPYC).", "r²SCAN DFPT permittivity and Born charges with their ground state (8 atoms, 200 k-points, further k-points of its own for the field's response): 34 s on 16 vCPUs (AMD EPYC).", "pydefect, image-charge correction: 2 s on 4 vCPUs (AMD EPYC).", "HSE06 ΔSCF core-level binding energy from a ground state and a spin-polarised core-hole run (64 atoms, 9 k-points): 66 min on 32 vCPUs (Intel Xeon).", "r²SCAN single point (8 atoms, 72 k-points): 6 s on 4 vCPUs (AMD EPYC).", "r²SCAN ΔSCF core-level binding energy from a ground state and a spin-polarised core-hole run (64 atoms, 9 k-points): 2.2 min on 16 vCPUs (AMD EPYC).", "Together these used 36 vCPU-hours."]}}